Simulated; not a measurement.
{"formula": "Ca2TiRh5B2", "space_group": "P4/mbm", "property": "orbital make-up of the electronic states", "method": {"name": "r²SCAN, with Löwdin's projections of the states", "program": "our DFT code", "known_error": "In our tests on 61 crystals, our DFT code and VASP agreed within 0.05 eV on a centre and 1 point on a share nine times in ten, but another choice of orbitals often changes a share by 10 to 60% of itself, and typically moves a centre by 0.1 eV, or by 0.3 for an early metal's d and 0.7 for a metal's p."}, "notes": ["Our DFT code projects the states on free atoms' orbitals, made orthogonal by Löwdin's method, and our own script averages over energy, so counts and shares are approximate.", "A shell's centre is the mean energy of the middle 80% of its filled states, over all its element's atoms, and its marks are the means around their 10% and 90% points. Its count includes its share of the bonds, so a formally empty shell has one too.", "Energies are from the Fermi level, and states are counted down to −12 eV, or −17 for Ti 3d and B 2p. A shell may have gaps between its marks, so its centre is a mean and needn't be a level. Weight in a distant band can pull a mark far out, and the centre too.", "Densities of states are of both spins, and are converged to about 5%, except beside narrow peaks and in dips. Those at the Fermi level are averaged over about 0.1 eV, so beside a steep edge they take in its tail.", "The rest of the states lies in shells that aren't named, such as most elements' outer s, or in no orbital, as between the atoms. Most metals' empty p shells aren't projected on, so their neighbours' counts and shares take in part of that weight.", "The empty d shell of Ca is projected on for the shares, and not for the counts.", "The d shell of Ca is wide enough to take in part of the neighbours' states, so its weight at the Fermi level can be too high."], "structure": {"cell": {"a": 9.693, "c": 2.995}, "sites": [["Ca", "4g", 0.1765, 0.6765, 0], ["Ti", "2a", 0, 0, 0], ["Rh", "2c", 0, 0.5, 0.5], ["Rh", "8j", 0.0691, 0.2202, 0.5], ["B", "4g", 0.378, 0.878, 0]], "relaxed_in": "r²SCAN", "starting_structure": "a calculated one from the Alexandria database"}, "values": {"filled_shells": {"Ti 3d": {"electrons_per_atom": 2.7, "centre_eV": -2.19, "lower_mark_eV": -4.0, "upper_mark_eV": -0.4}, "Rh 4d": {"electrons_per_atom": 8.4, "centre_eV": -2.82, "lower_mark_eV": -4.9, "upper_mark_eV": -1.3}, "B 2p": {"electrons_per_atom": 2.5, "centre_eV": -4.12, "lower_mark_eV": -5.8, "upper_mark_eV": -1.0}}, "states_at_the_fermi_level_per_eV_per_atom": 0.29, "mean_states_per_eV_per_atom_in_ranges_from_the_fermi_level": {"−1.5 to 0 eV": 0.59, "−0.3 to 0 eV": 0.33, "0 to 0.3 eV": 0.26, "0 to 1.5 eV": 0.49}, "shares_at_the_fermi_level_percent": {"Rh 4d": 37, "Ti 3d": 18, "B 2p": 14, "Ca 3d": 10, "the rest": 21}, "states_at_the_fermi_level_per_eV_per_atom_of_its_element": {"Ca 3d": 0.14, "Ti 3d": 0.51, "Rh 4d": 0.21, "B 2p": 0.2}}, "ground_state": {"method": "r²SCAN", "program": "our DFT code", "energy_above_hull_meV_per_atom": 18, "magnetic_order": "none"}, "notes_on_the_results": {"notes": ["Within 1.5 eV of the Fermi level the density of states, per eV and atom and averaged over about 0.1 eV, is highest (1.23) at the lower end of that range. Within 1.5 eV of the Fermi level it is lowest (0.25) at +0.15 eV."]}, "run_times": {"this_property": ["Our DFT code, r²SCAN single point with density of states, 2 runs (20 atoms, 192 k-points, 1,078-point k-mesh for the density of states): 37 to 61 s each on 16 vCPUs.", "Of these, the runs added for the analysis of the shells (methods run: r²SCAN) used 16 vCPU-minutes.", "Of these, the runs added for the analysis of the Fermi level (methods run: r²SCAN) used 9.9 vCPU-minutes.", "A calculation may also rest on runs that weren't added for it."]}}